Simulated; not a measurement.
{"formula": "CaMg6Ag4", "space_group": "P-6m2", "property": "Bader charges", "method": {"name": "r²SCAN, with Bader's analysis of the density", "program": "our DFT code", "known_error": "In our tests on over 100 crystals, our DFT code's and VASP's mean charges of an element differed by 0.01 e in the median, and by about 0.3 e at most, in perchlorates, where our DFT code's match a calculation with all the electrons."}, "notes": ["Sites are numbered by element in the order of the structure's list, and are given only where an element's atoms differ by 0.05 e or more.", "A Bader charge is not an oxidation state: in a salt it's usually smaller, and in an alloy it also counts how the atoms share the space.", "Our own script averages the atoms' charges, and gives any maximum of the density on a bond between two like atoms of a non-metal or metalloid to those atoms.", "Electrons between the atoms, as in an electride, count as an atom's unless the density has a maximum there."], "structure": {"cell": {"a": 7.852, "c": 4.433}, "sites": [["Ca", "1a", 0, 0, 0], ["Mg", "3j", 0.5329, 0.4671, 0], ["Mg", "3k", 0.2003, 0.7997, 0.5], ["Ag", "1c", "1/3", "2/3", 0], ["Ag", "3k", 0.7938, 0.2062, 0.5]], "relaxed_in": "r²SCAN", "starting_structure": "a calculated one from the Alexandria database"}, "values": {"mean_charges_e": {"Ca": 1.4, "Mg": 1.38, "Ag": -2.43}, "charges_of_unlike_sites_e": {"Mg1": 1.42, "Mg2": 1.35, "Ag1": -3.22, "Ag2": -2.16}, "mean_basin_volumes_Å3": {"Ca": 17.2, "Mg": 8.5, "Ag": 42.1}}, "ground_state": {"method": "r²SCAN", "program": "our DFT code", "energy_above_hull_meV_per_atom": 43, "magnetic_order": "none"}, "run_times": {"this_property": ["Our DFT code, r²SCAN single point with Bader charges (11 atoms, 539 k-points): 34 s on 4 vCPUs (AMD EPYC)."]}}